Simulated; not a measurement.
{"material": "amorphous SiO₂/largely crystalline HfO₂ with an oxide layer of 50% Be and 50% Ra", "family": "dipole layers between amorphous silica and largely crystalline hafnia", "design": {"dopant": "Ra", "codopant": "Be", "share": 50}, "added_cations_1e14_per_cm2": {"Be": 3.63, "Ra": 3.63}, "method": "Learned potentials made this structure. NEP89 quenched the two films, and PET-MAD relaxed them, and then, with every mass set to 25 u, melted the middle of the stack at 5000 K, held it at 3200 K for 4.5 ps, cooled it to 1400 K in 9 ps and then to 100 K, and relaxed it. r²SCAN at 500 eV (PAW, Γ point, dipole correction) then relaxed it for up to 12 steps, towards 0.12 eV/Å. Atoms tagged 0 stayed where the potentials put them, and those tagged 2 moved as one body. The undoped stacks' and crystalline oxides' values were calculated beforehand in the DFT code, with the same PAW files. A threshold shift is the vacuum step of a blank, which is the same stack with a layer of HfO₂, less this stack's.", "check_against_measurements": "This method missed its check: for six elements, differences between mean shifts were 0.32 V off, where 0.25 was allowed and predicting no change gives 0.44. That supports a large change's direction, and not its size. The other quantities are unchecked. No measured shift was compared for Be. No measured shift was compared for Ra.", "limits": "There is no silicon channel, gate metal or fixed charge, and the layer was put at the interface by hand. The potentials have no explicit long-range electrostatics. PET-MAD's energies favour large dipoles more than r²SCAN's do, so it probably exaggerates differences between layers. The slab's free faces can set its gap. The melt's height is fixed by an assumed volume for each oxide, which the added thickness mostly repeats.", "note": "This is one small glass. Its step scatters from glass to glass by 0.6 to 1.2 V, depending on the layer, so only the mean of many is a prediction. A state's shares are as the DFT code divides it among the atoms, and another division would give other shares.", "zero_of_the_shifts": "The blank only adds HfO₂ to HfO₂, which should shift nothing, yet its vacuum step lies 0.26 ± 0.05 V from that of the stack with no layer, for an unknown cause. So the zero of these shifts is unsure by about that much, and those from the blank were mostly more negative than the measured ones.", "threshold_shift_of_all_cells_V": {"mean": -0.628, "standard_error": 0.077, "cells": 128, "mean_from_the_stack_with_no_layer": -0.363}, "r2SCAN": {"vacuum_step_hafnia_less_silica_eV": -0.238, "slab_gap_eV": 4.166, "highest_filled_state_shares": {"Si": 0.0, "O": 0.93, "Hf": 0.04, "Ra": 0.02, "Be": 0.01}, "lowest_empty_state_shares": {"Si": 0.14, "O": 0.65, "Hf": 0.08, "Ra": 0.09, "Be": 0.04}, "threshold_shift_V": -1.362, "largest_force_left_eV_per_angstrom": 0.119, "dopants": {"Be": {"effective_coordination_number": 2.89, "oxygen_bond_angstrom": 1.533, "share_of_its_oxygens_on_Si": 0.73, "share_of_its_oxygens_on_Hf": 0.18}, "Ra": {"effective_coordination_number": 5.98, "oxygen_bond_angstrom": 2.758, "share_of_its_oxygens_on_Si": 0.48, "share_of_its_oxygens_on_Hf": 0.57}}, "Si_O_Si_bridges": 43, "oxygens_on_one_Si": 10, "O_O_bonds": 0}, "structure_from_the_learned_potentials": {"cell_angstrom": [10.5, 10.5, 29.0], "elements": "Si Si Si Si O Si O O O O O O O O Si O Si O O O O Si Si O Si O Si Si O Si O Si O O Si O O Si Si O Si O O O Si O Si O O O O O O O O Si O O O Si O O O O O O Si O O O Si O O O O Hf Hf Hf O O Hf O Hf O Hf O O Hf O O Hf Hf O O Hf Hf O O Hf Hf O O O O Hf O O Hf O Hf O O Hf O O O O O O O Hf O O O O Hf Hf O O O O O Hf Hf O O O O O O O O Hf Hf Ra Ra O O O Be O Be Be O O Ra Be Ra O O", "tags": "1011010101001010100110011001000000101001000111001101111100101101010111101222222221111221111221211111112211122121212122121112112122111222121222221111111111111111", "positions_angstrom": [[7.336, 8.595, 13.408], [0.029, 0.477, 6.431], [5.538, 1.374, 10.997], [1.384, 1.051, 10.032], [0.359, 4.674, 5.792], [9.776, 2.667, 11.149], [9.82, 3.483, 7.814], [9.464, 1.211, 11.767], [0.684, 6.24, 8.001], [8.409, 9.732, 12.874], [0.181, 1.954, 5.779], [3.672, 9.9, 8.083], [9.886, 7.174, 10.673], [10.15, 7.222, 5.802], [4.648, 3.906, 9.693], [7.643, 7.976, 5.88], [10.336, 6.072, 9.425], [6.54, 6.491, 7.678], [8.519, 3.264, 5.511], [5.214, 0.216, 9.931], [9.807, 7.301, 13.395], [5.299, 6.483, 8.69], [2.772, 0.63, 7.481], [3.224, 3.983, 10.441], [8.284, 0.156, 11.548], [7.267, 3.893, 7.733], [9.726, 9.904, 8.952], [2.212, 5.115, 11.07], [4.418, 3.445, 8.182], [9.18, 8.419, 6.307], [9.658, 9.838, 5.631], [4.358, 3.107, 6.612], [4.987, 6.878, 5.6], [2.139, 1.494, 8.71], [9.259, 4.314, 13.476], [1.559, 10.446, 6.639], [3.327, 10.293, 13.59], [0.732, 6.16, 6.371], [6.57, 6.749, 6.09], [5.266, 8.028, 9.252], [3.713, 6.039, 6.262], [9.44, 8.628, 7.926], [3.912, 6.239, 7.866], [5.657, 2.822, 10.326], [4.377, 9.383, 9.479], [3.849, 7.75, 13.001], [8.556, 4.02, 8.688], [9.779, 0.637, 7.875], [6.924, 0.967, 11.671], [10.115, 5.026, 14.641], [2.232, 6.563, 5.87], [0.568, 2.401, 10.268], [5.423, 5.341, 9.813], [7.489, 7.505, 12.175], [8.624, 3.247, 10.158], [8.989, 6.825, 12.067], [7.074, 5.351, 5.44], [8.817, 5.601, 9.011], [10.317, 3.362, 12.581], [9.993, 3.36, 6.202], [0.754, 5.042, 10.277], [2.195, 0.746, 11.383], [3.708, 4.437, 5.914], [0.611, 10.096, 9.806], [3.584, 1.677, 6.523], [2.024, 4.78, 12.628], [7.146, 3.866, 6.108], [2.767, 6.587, 10.847], [3.476, 8.999, 10.746], [8.545, 9.967, 10.085], [3.044, 1.128, 12.719], [5.812, 2.971, 5.878], [2.261, 5.554, 17.915], [0.656, 6.584, 23.507], [7.659, 6.584, 23.5], [4.159, 10.465, 22.03], [5.908, 2.63, 23.13], [7.658, 10.467, 22.031], [5.908, 4.1, 21.737], [9.41, 6.629, 21.544], [9.407, 2.629, 23.137], [2.236, 3.011, 17.885], [4.086, 9.407, 18.311], [7.448, 2.732, 19.234], [0.742, 9.464, 18.041], [5.909, 6.628, 21.544], [9.409, 4.101, 21.746], [3.913, 4.314, 18.097], [0.489, 8.01, 19.418], [4.044, 5.52, 19.853], [9.318, 6.692, 15.542], [7.659, 5.215, 22.027], [7.654, 3.777, 23.557], [4.171, 8.02, 19.779], [0.658, 5.217, 22.033], [7.755, 4.317, 17.937], [4.335, 2.683, 19.233], [2.48, 8.241, 17.827], [0.646, 4.182, 18.371], [2.372, 1.578, 19.399], [7.732, 5.43, 15.928], [7.679, 0.282, 19.872], [2.405, 1.381, 21.548], [2.407, 9.353, 21.746], [9.37, 1.584, 19.361], [0.627, 2.719, 19.784], [2.246, 2.24, 13.541], [0.656, 10.467, 22.033], [5.91, 1.378, 21.547], [5.883, 6.851, 19.339], [2.404, 6.632, 21.549], [9.497, 3.132, 17.892], [4.158, 5.216, 22.028], [6.969, 3.086, 16.497], [4.16, 6.582, 23.503], [5.849, 5.287, 18.041], [9.407, 9.352, 21.741], [4.159, 3.775, 23.556], [0.634, 5.485, 19.929], [5.909, 9.35, 21.74], [5.951, 1.421, 19.464], [5.417, 8.031, 17.557], [7.743, 5.429, 19.845], [0.658, 1.335, 23.508], [4.516, 1.61, 12.242], [9.315, 6.826, 19.465], [2.408, 2.629, 23.133], [0.75, 0.175, 19.853], [7.657, 9.026, 23.558], [0.655, 9.027, 23.558], [2.434, 0.231, 17.841], [10.148, 8.232, 16.589], [2.378, 6.898, 19.433], [2.407, 7.88, 23.134], [4.159, 9.024, 23.557], [0.658, 3.778, 23.56], [9.735, 0.327, 17.827], [7.658, 1.335, 23.507], [4.11, 0.213, 19.931], [4.157, 1.333, 23.502], [2.408, 4.102, 21.744], [9.407, 1.38, 21.55], [5.908, 7.878, 23.13], [9.407, 7.879, 23.13], [1.232, 8.741, 12.5], [4.97, 6.462, 15.347], [7.689, 7.88, 19.052], [5.898, 9.273, 13.642], [5.485, 0.419, 17.726], [1.476, 3.469, 13.06], [9.544, 5.712, 17.742], [7.547, 3.947, 15.387], [4.396, 9.133, 13.329], [7.751, 7.922, 14.84], [8.018, 3.484, 14.024], [4.848, 1.916, 15.483], [3.667, 7.619, 11.471], [7.653, 9.612, 17.007], [8.742, 5.245, 12.233], [4.203, 4.191, 16.157]]}, "structure_after_r2SCAN": {"cell_angstrom": [10.5, 10.5, 29.0], "elements": "Si Si Si Si O Si O O O O O O O O Si O Si O O O O Si Si O Si O Si Si O Si O Si O O Si O O Si Si O Si O O O Si O Si O O O O O O O O Si O O O Si O O O O O O Si O O O Si O O O O Hf Hf Hf O O Hf O Hf O Hf O O Hf O O Hf Hf O O Hf Hf O O Hf Hf O O O O Hf O O Hf O Hf O O Hf O O O O O O O Hf O O O O Hf Hf O O O O O Hf Hf O O O O O O O O Hf Hf Ra Ra O O O Be O Be Be O O Ra Be Ra O O", "tags": "1011010101001010100110011001000000101001000111001101111100101101010111101222222221111221111221211111112211122121212122121112112122111222121222221111111111111111", "positions_angstrom": [[7.137, 8.528, 13.103], [0.029, 0.477, 6.431], [5.523, 1.384, 10.977], [1.343, 1.032, 9.993], [0.359, 4.674, 5.792], [9.745, 2.635, 11.124], [9.82, 3.483, 7.814], [9.476, 1.168, 11.755], [0.684, 6.24, 8.001], [8.296, 9.666, 12.768], [0.181, 1.954, 5.779], [3.672, 9.9, 8.083], [9.902, 7.166, 10.627], [10.15, 7.222, 5.802], [4.631, 3.915, 9.692], [7.643, 7.976, 5.88], [10.337, 6.065, 9.413], [6.54, 6.491, 7.678], [8.519, 3.264, 5.511], [5.211, 0.209, 9.924], [9.629, 7.275, 13.298], [5.299, 6.483, 8.69], [2.772, 0.63, 7.481], [3.198, 3.979, 10.409], [8.253, 0.167, 11.508], [7.267, 3.893, 7.733], [9.726, 9.904, 8.952], [2.158, 5.107, 11.004], [4.418, 3.445, 8.182], [9.18, 8.419, 6.307], [9.658, 9.838, 5.631], [4.358, 3.107, 6.612], [4.987, 6.878, 5.6], [2.139, 1.494, 8.71], [9.132, 4.257, 13.392], [1.559, 10.446, 6.639], [3.211, 10.322, 13.521], [0.732, 6.16, 6.371], [6.57, 6.749, 6.09], [5.268, 8.034, 9.225], [3.713, 6.039, 6.262], [9.44, 8.628, 7.926], [3.912, 6.239, 7.866], [5.635, 2.831, 10.308], [4.372, 9.377, 9.477], [3.517, 7.781, 12.924], [8.556, 4.02, 8.688], [9.779, 0.637, 7.875], [6.944, 1.046, 11.598], [9.908, 4.998, 14.589], [2.232, 6.563, 5.87], [0.514, 2.367, 10.215], [5.417, 5.342, 9.809], [7.422, 7.478, 11.865], [8.593, 3.208, 10.128], [8.908, 6.776, 11.938], [7.074, 5.351, 5.44], [8.817, 5.601, 9.011], [10.276, 3.376, 12.515], [9.993, 3.36, 6.202], [0.7, 4.972, 10.228], [2.166, 0.716, 11.307], [3.708, 4.437, 5.914], [0.608, 10.063, 9.781], [3.584, 1.677, 6.523], [1.965, 4.792, 12.554], [7.146, 3.866, 6.108], [2.675, 6.572, 10.691], [3.424, 9.01, 10.7], [8.521, 9.983, 10.04], [2.987, 1.141, 12.616], [5.812, 2.971, 5.878], [1.618, 5.683, 17.528], [0.044, 6.698, 23.094], [7.047, 6.698, 23.087], [3.546, 10.579, 21.617], [5.296, 2.743, 22.717], [7.046, 10.581, 21.618], [5.296, 4.214, 21.325], [8.798, 6.742, 21.132], [8.795, 2.743, 22.724], [1.634, 3.126, 17.475], [3.499, 9.468, 17.944], [6.836, 2.822, 18.816], [0.158, 9.589, 17.68], [5.297, 6.742, 21.132], [8.797, 4.214, 21.333], [3.282, 4.468, 17.673], [-0.12, 8.129, 19.059], [3.446, 5.636, 19.439], [8.936, 6.674, 15.324], [7.047, 5.329, 21.614], [7.042, 3.891, 23.145], [3.569, 8.128, 19.421], [0.046, 5.331, 21.62], [7.134, 4.384, 17.517], [3.777, 2.765, 18.688], [1.869, 8.358, 17.468], [0.044, 4.282, 17.964], [1.787, 1.687, 18.971], [7.342, 5.306, 15.475], [7.095, 0.388, 19.465], [1.793, 1.494, 21.135], [1.795, 9.467, 21.333], [8.76, 1.691, 18.941], [0.028, 2.818, 19.365], [2.145, 2.245, 13.402], [0.044, 10.581, 21.62], [5.298, 1.491, 21.134], [5.293, 6.962, 18.915], [1.792, 6.745, 21.136], [8.891, 3.249, 17.489], [3.546, 5.33, 21.616], [6.396, 3.077, 16.094], [3.548, 6.696, 23.09], [5.277, 5.399, 17.614], [8.795, 9.465, 21.328], [3.547, 3.888, 23.143], [0.017, 5.588, 19.529], [5.297, 9.463, 21.328], [5.361, 1.494, 19.072], [4.816, 8.1, 17.185], [7.152, 5.527, 19.434], [0.045, 1.448, 23.095], [4.473, 1.609, 12.192], [8.708, 6.95, 19.079], [1.796, 2.743, 22.72], [0.169, 0.286, 19.452], [7.044, 9.14, 23.145], [0.043, 9.141, 23.146], [1.866, 0.355, 17.413], [9.625, 8.318, 16.301], [1.751, 7.01, 19.038], [1.795, 7.993, 22.721], [3.547, 9.138, 23.144], [0.046, 3.891, 23.147], [9.162, 0.462, 17.419], [7.046, 1.448, 23.094], [3.488, 0.333, 19.537], [3.545, 1.446, 23.089], [1.796, 4.216, 21.331], [8.795, 1.494, 21.138], [5.296, 7.992, 22.717], [8.795, 7.992, 22.718], [1.018, 8.858, 12.553], [4.782, 6.42, 14.953], [7.091, 7.991, 18.671], [5.71, 9.24, 13.16], [4.938, 0.408, 17.414], [1.39, 3.506, 13.012], [8.958, 5.836, 17.362], [7.187, 3.79, 15.018], [4.188, 9.139, 13.104], [7.367, 7.82, 14.543], [7.942, 3.29, 13.795], [4.084, 1.939, 15.457], [3.43, 7.638, 11.412], [7.085, 9.719, 16.548], [8.637, 5.205, 12.14], [3.585, 4.353, 15.778]]}, "run_times": ["melt and quench of 2 cells with the learned potential PET-MAD, 64 runs (160 atoms): 2,158 to 6,108 s each on 4 vCPUs (AMD EPYC, Intel Xeon).", "r²SCAN relaxation, 128 runs (160 atoms): 242 to 1,417 s each on 16 vCPUs (AMD EPYC, Intel Xeon).", "HSE06 single point, 4 runs (160 atoms): 644 to 973 s each on 16 vCPUs (AMD EPYC, Intel Xeon)."]}